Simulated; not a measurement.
{"formula": "Cr3C2", "space_group": "Pnma", "property": "Bader charges", "method": {"name": "r²SCAN, with Bader's analysis of the density", "program": "our DFT code", "known_error": "In our tests on over 100 crystals, our DFT code's and VASP's mean charges of an element differed by 0.01 e in the median, and by about 0.3 e at most, in perchlorates, where our DFT code's match a calculation with all the electrons."}, "notes": ["Sites are numbered by element in the order of the structure's list, and are given only where an element's atoms differ by 0.05 e or more.", "A Bader charge is not an oxidation state: in a salt it's usually smaller, and in an alloy it also counts how the atoms share the space.", "Our own script averages the atoms' charges, and gives any maximum of the density on a bond between two like atoms of a non-metal or metalloid to those atoms.", "Electrons between the atoms, as in an electride, count as an atom's unless the density has a maximum there.", "The remaining notes are on the crystal's structure and ground state.", "A crystal with this formula and space group has been made, but this one began from another, predicted structure, and needn't have the same arrangement of atoms.", "r²SCAN puts the magnetic metals Cr, Fe and Co too low in energy beside many of their compounds, so one that has been made can seem unstable, most of all where that element is among its competing phases.", "r²SCAN can give a metal moments that are too large, or that the real one lacks, and can choose the wrong order."], "caution": "The crystal's structure or ground state is in some doubt; see the notes after the results.", "structure": {"cell": {"a": 8.005, "b": 2.786, "c": 7.992}, "sites": [["Cr", "4c", 0.0608, 0.25, 0.135], ["Cr", "4c", 0.2081, 0.25, 0.8174], ["Cr", "4c", 0.3846, 0.25, 0.0697], ["C", "4c", 0.3104, 0.25, 0.4984], ["C", "4c", 0.4673, 0.25, 0.8257]], "relaxed_in": "r²SCAN", "starting_structure": "a calculated one from the Alexandria database"}, "values": {"mean_charges_e": {"Cr": 1.0, "C": -1.5}, "charges_of_unlike_sites_e": {"Cr1": 1.05, "Cr2": 0.96, "Cr3": 1.0}, "mean_basin_volumes_Å3": {"Cr": 8.5, "C": 9.5}}, "ground_state": {"method": "r²SCAN", "program": "our DFT code", "energy_above_hull_meV_per_atom": 16, "magnetic_order": "antiferromagnetic"}, "notes_on_the_results": {"notes": ["The remaining notes are on the crystal's structure and ground state.", "The crystal lies 16 meV per atom above another structure of this formula, a measured one (COD 9009906) in space group Pnma too but with its atoms arranged differently."]}, "run_times": {"this_property": ["Our DFT code, r²SCAN single point with Bader charges (20 atoms, 500 k-points, spin-polarised): 2.5 min on 16 vCPUs (AMD EPYC)."]}}